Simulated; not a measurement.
{"reaction": "[TiO(OH)₄]²⁻ + C₄H₆O₆ ⇌ [Ti(C₄H₃O₆)(OH)₃(H₂O)]²⁻ + H₂O", "what": "Exchange of hydroxide, oxide or water for C₄H₆O₆, to give Ti(IV) with 1 × L-tartrate, at a net charge of −2", "ligand": {"name": "L-tartrate", "as_a_neutral_molecule": "C₄H₆O₆", "SMILES_without_its_movable_protons,_and_with_its_donors_numbered": "[O-:2]C(=[O:3])[C@H]([O-:1])[C@@H]([O-:6])C([O-:4])=[O:5]"}, "about": "An equilibrium in water at 25 °C and infinite dilution, of the sort that decides what wet etches, cleans and polishes dissolve and keep in solution. A complex here has one central atom, and is given in its lowest form found, with whatever number of bound waters that has. Ions and ligands are crossed to fill series, so many of these species would really precipitate, polymerise or react further, or form too slowly to be seen, and none of that is considered.", "series": ["Exchange of hydroxide, oxide or water for C₄H₆O₆, to give M(IV) with 1 × L-tartrate, at a net charge of −2", "Exchange of hydroxide, oxide or water for L, with a charge of 0, to give Ti(IV) with 1 × L, at a net charge of −2", "Exchange of hydroxide, oxide or water for C₄H₆O₆, to give Ti(IV) with n × L-tartrate, at a net charge of −2", "Exchange of hydroxide, oxide or water for C₄H₆O₆, to give Ti(IV) with 1 × L-tartrate, at a net charge of q"], "method": {"solvent": "There are two models of the water, both inside a continuum. The fuller one gives each solute 12 explicit outer waters, beyond any that are bound to its centre. The other has no outer waters. The continuum has no hydrogen bonds, and hydrates small or highly charged ions too weakly, so without outer waters a reaction that neutralises charge is often too favourable by many powers of ten.", "structures": "The learned potential OrbMol-v2, with a cheap continuum and corrections from DFT, searched the number of bound waters, the donors, the protons' places, the shape and the conformation. The lowest forms were then relaxed in B3LYP-D4 by PySCF, in C-PCM water with SMD's radii, with def2-SVP on H to F, def2-TZVP on heavier atoms (less the main groups' f functions), and diffuse functions on N, chalcogens and halogens. They were ranked by their free energy in ωB97M-V, the main method, less 8 kJ/mol for each bound water, which is our estimate of its gain from outer waters. The lowest was given outer waters, as were any close second and any likely form with one or two more bound waters, which may last only among outer ones. The lowest of those was then taken, by that method and the potential's vibrations, or by DFT's own where those were in doubt. It's used in every method. The model with no outer waters uses the form from which that cluster was begun, which needn't be its own lowest. Except under its clusters, a species is described below as it is with no outer waters.", "outer_waters": "The learned potential searched about 250 arrangements of the outer waters on that form, and B3LYP-D4 relaxed the whole of the likeliest cluster in which the solute keeps its protons and ligands. Its vibrations are from one-sided differences of DFT's forces, less the potential's estimate of their anharmonic error. A solute X has the chemical potential of X(H₂O)₁₂, less that of (H₂O)₁₂ at a twelfth of the liquid's concentration. One minimum so stands for the liquid's many arrangements. Bound waters may come off as it relaxes, which leaves more than 12 outer ones, and those further ones are subtracted at water's own chemical potential. The solute's conformation isn't searched again among the waters, so it may keep an inner hydrogen bond that they would really open. A free ligand, or an ion with only water's ligands, usually has the mean of two or three independent searches. Any CCSD(T) value with outer waters is ωB97M-V's, plus what CCSD(T) changes in the reaction without them, in which each proton is for this counted as H₃O⁺ less H₂O. There is none if a species has another form among the waters.", "free_energies": "All methods share the terms for nuclear motion: a rigid rotor with B3LYP-D4's unscaled harmonic vibrations, from differences of its forces, with Grimme's free-rotor entropy for modes under about 100 cm⁻¹. Small imaginary wavenumbers, which waters' nearly free turns often give, count as real. The terms include the spin's multiplicity and the symmetry number, which for a complex and its clusters is that of its donors on the nearest ideal polyhedron, halved if it's chiral and its ligand isn't. A linear complex has the whole molecule's, if that is larger. Other forms, conformers and orbital degeneracy aren't counted. Solutes are at 1 mol/L, and water is the pure liquid.", "stand_ins": "So it searched again, with a closed-shell element standing in for the centre, for the forms and outer waters of [TiO(OH)₄]²⁻, and for the forms and outer waters of [Ti(C₄H₃O₆)(OH)₃(H₂O)]²⁻. DFT relaxed both results with the real element, and the second was taken if it was clearly lower or a new form.", "energies": "Final energies are single points by PySCF, in the def2-TZVPD basis with density fitting, in SMD's continuum of water at 25 °C, with SMD18's radii for Br and I and at least 2 Å for each metal. Elements past Kr have def2's scalar-relativistic core potentials, and there is no other relativity, no spin–orbit coupling and no counterpoise correction. The second continuum is C-PCM, with 1.2 times the van der Waals radii (1.32 Å for H, and at least 2.4 Å for metals) and no surface tensions. The values in a vacuum are on the same structures. There most ions with two or more negative charges don't bind their last electrons, which only the basis holds in. CCSD(T) is a composite estimate of its basis limit in a vacuum, with ωB97M-V's solvation energy added: Hartree–Fock in quadruple zeta, MP2's correlation extrapolated from triple and quadruple zeta (both by PySCF), and Psi4's DLPNO-CCSD(T) less its local MP2 in triple zeta, with its normal cut-offs, but for a tight one on pairs and looser ones on triples. The bases are jun-cc-pV(n+d)Z for H, B to F and Al to Cl, cc-pwCVnZ for the d block, and aug-cc-pwCVnZ less its highest diffuse shell for the heavier p block, with core potentials from Cu on. The d block's outer cores and the heavier p block's d shells are correlated, and other cores are frozen. On 14 small reactions of ours, the local approximation was 0.014 eV (0.6% of their mean size) from canonical CCSD(T) on average, and at most 0.04 eV (3%), and bound every complex a little too weakly. The local approximation can err more for a metal's oxo ions than for other species. On seven such reactions it was within 0.04 eV of canonical CCSD(T) for four, and off by 1.0, 2.2 and 2.3 powers of ten for the rest, the last being for HMnO₄'s pKa with no outer waters, which it puts at −2.0 against the canonical −4.3 (about 50% off).", "water": "With outer waters, a water molecule's chemical potential is the step from (H₂O)₁₂ to (H₂O)₁₃, by the means of about 16 searches of each. Without them, it's that of one molecule in the continuum, at 55.34 mol/L.", "properties": "Charges, spins and Wiberg's bond orders are of ωB97M-V's orbitals in SMD, in intrinsic atomic orbitals that are built on the free atoms' Hartree–Fock orbitals. The frontier levels are that calculation's too, where the lowest empty one is often a diffuse state, and the dipole is about the centre of mass.", "tests": "Of 464 species that were searched again with twice the starts, 13 came out over 14 kJ/mol lower with outer waters, which is 2.5 powers of ten in a constant, and 13 as much higher. The largest fall was 25 kJ/mol. Of 925 searches of outer waters on ions that had several, 1 ended over 25 kJ/mol above their middle one, or the lower of two. Such a stray is left out, but wouldn't be noticed in a complex with a ligand, which nearly always has only one. In 189 reactions with no outer waters, ωB97M-V/def2-QZVPPD was 2.9 kJ/mol from the main method on average (4.2% of their free energies' mean size). In 189 reactions with no outer waters, ωB97M-V by Psi4 was 0.9 kJ/mol from the main method on average (1.3% of their free energies' mean size).", "runs": "The runs below include those on rival forms, whose warnings needn't apply to the forms that are used."}, "results": [{"model": "with 12 outer waters", "equation": "[TiO(OH)₄]²⁻ + C₄H₆O₆ ⇌ [Ti(C₄H₃O₆)(OH)₃(H₂O)]²⁻ + H₂O", "known_error": "We found too few measured constants of this sort to check it. As a rough guide, this is the check of our binding constants. Against 553 binding constants that were measured, or follow from measured constants, ωB97M-V's values with 12 outer waters were 2.5 powers of ten off on average (50% of their mean size), with a mean error of +1.8.", "scatter": "Independent searches of one solute's outer waters scatter by about 6 kJ/mol, which here is a standard deviation of about 1.4 in the value.", "log₁₀ K of exchange": {"ωB97M-V": 19.2, "PBE0-D3(BJ)": 18.6, "r²SCAN-D4": 18.4}}, {"model": "with no outer waters", "equation": "[TiO(OH)₄]²⁻ + C₄H₆O₆ ⇌ [Ti(C₄H₃O₆)(OH)₃(H₂O)]²⁻ + H₂O", "known_error": "We found too few measured constants of this sort to check it. As a rough guide, this is the check of our binding constants. Against 553 binding constants that were measured, or follow from measured constants, ωB97M-V's values with no outer waters were 9.3 powers of ten off on average (185% of their mean size), with a mean error of +9.3.", "log₁₀ K of exchange": {"ωB97M-V": 23.9, "PBE0-D3(BJ)": 24.9, "r²SCAN-D4": 26.1, "LC-ωPBE-D3(BJ)": 24.0}, "in_another_continuum": {"ωB97M-V in C-PCM": 28.6}}], "free_energy's_parts_kJ_per_mol": {"ωB97M-V energy in a vacuum": -357.0, "ωB97M-V SMD solvation": 196.6, "B3LYP-D4 nuclear motion, with spin and symmetry": 23.8, "total with no outer waters": -136.6, "ωB97M-V change to the model with outer waters": 27.2, "total with 12 outer waters": -109.4}, "species": [{"species": "[TiO(OH)₄]²⁻", "spin": "singlet", "coordination_number": 5, "shape": "distorted square pyramidal", "bonds_to_the_centre": [{"donor": "O", "B3LYP-D4_lengths_Å": [1.699], "ωB97M-V_bond_orders": [1.61]}, {"donor": "OH", "B3LYP-D4_lengths_Å": [1.986, 1.986, 1.986, 1.987], "ωB97M-V_bond_orders": [0.59, 0.59, 0.59, 0.59]}], "ωB97M-V_charges_e": {"Ti": 1.4, "OH, on average": -0.62, "O": -0.92}, "most_positive_proton": {"on": "O", "ωB97M-V_charge_e": 0.368, "B3LYP-D4_bond_length_Å": 0.968}, "ωB97M-V_levels_eV": {"highest filled": -9.568, "lowest empty": 0.931}, "ωB97M-V_dipole_D": 0.62, "ωB97M-V_SMD_solvation_energy_kJ_per_mol": -952.8, "CCSD_T1_diagnostic": 0.0246, "B3LYP-D4_zero_point_energy_kJ_per_mol": 137.0, "symmetry_number": 4, "searched": {"relaxations by the learned potential": 528, "constitutions ranked by DFT": 25, "forms that DFT began to relax": 16}, "other_forms": [{"form": "[Ti(OH)₆]²⁻", "spin": "singlet", "shape": "octahedral", "donors": {"OH": 6}, "free_energy_above_it_with_no_outer_waters_kJ_per_mol": {"ωB97M-V": 21.9, "PBE0-D3(BJ)": 25.0, "r²SCAN-D4": 15.3, "LC-ωPBE-D3(BJ)": 30.5}}, {"form": "[TiO₂(OH)₂]²⁻", "spin": "singlet", "shape": "tetrahedral", "donors": {"OH": 2, "O": 2}, "free_energy_above_it_with_no_outer_waters_kJ_per_mol": {"ωB97M-V": 20.9, "PBE0-D3(BJ)": 13.7, "r²SCAN-D4": 19.2, "LC-ωPBE-D3(BJ)": 15.7}}], "forms_compared_with_outer_waters": {"about": "Each is from its own search, and as DFT left it. Their free energies are by ωB97M-V and the learned potential's vibrations, and are unsure by about 10 kJ/mol. ", "forms": [{"form": "[TiO(OH)₄]²⁻", "spin": "singlet", "shape": "square pyramidal", "donors": {"OH": 4, "O": 1}, "free_energy_kJ_per_mol": 0}, {"form": "[Ti(OH)₆]²⁻", "spin": "singlet", "shape": "octahedral", "donors": {"OH": 6}, "free_energy_kJ_per_mol": 19}]}, "its_clusters_with_outer_waters": [{"hydrogen_bonds_given_to_the_outer_waters": 1, "hydrogen_bonds_taken_from_them": 8, "ωB97M-V_charge_on_them_e": -0.67, "B3LYP-D4_bonds_to_the_centre_Å": {"O": [1.688], "OH": [1.976, 1.983, 1.992, 2.008]}, "ωB97M-V_chemical_potential_less_that_with_no_outer_waters_kJ_per_mol": -42.1}, {"hydrogen_bonds_given_to_the_outer_waters": 4, "hydrogen_bonds_taken_from_them": 10, "ωB97M-V_charge_on_them_e": -0.76, "B3LYP-D4_bonds_to_the_centre_Å": {"O": [1.701], "OH": [1.979, 1.98, 1.982, 1.982]}, "ωB97M-V_chemical_potential_less_that_with_no_outer_waters_kJ_per_mol": -54.4}]}, {"species": "C₄H₆O₆", "spin": "singlet", "the_ligands'_movable_protons_are_on": {"carboxyl O": 2, "alcohol O": 2}, "most_positive_proton": {"on": "O", "ωB97M-V_charge_e": 0.438, "B3LYP-D4_bond_length_Å": 0.977}, "ωB97M-V_most_negative_donor's_charge_e": -0.63, "ωB97M-V_levels_eV": {"highest filled": -10.452, "lowest empty": 0.773}, "ωB97M-V_dipole_D": 5.71, "ωB97M-V_SMD_solvation_energy_kJ_per_mol": -78.4, "CCSD_T1_diagnostic": 0.0147, "B3LYP-D4_zero_point_energy_kJ_per_mol": 299.2, "symmetry_number": 1, "searched": {"relaxations by the learned potential": 220, "constitutions ranked by DFT": 1, "forms that DFT began to relax": 5}, "its_clusters_with_outer_waters": [{"hydrogen_bonds_given_to_the_outer_waters": 3, "hydrogen_bonds_taken_from_them": 6, "ωB97M-V_charge_on_them_e": 0.05, "ωB97M-V_chemical_potential_less_that_with_no_outer_waters_kJ_per_mol": 4.9}, {"hydrogen_bonds_given_to_the_outer_waters": 4, "hydrogen_bonds_taken_from_them": 5, "ωB97M-V_charge_on_them_e": 0.13, "ωB97M-V_chemical_potential_less_that_with_no_outer_waters_kJ_per_mol": 5.6}, {"hydrogen_bonds_given_to_the_outer_waters": 3, "hydrogen_bonds_taken_from_them": 4, "ωB97M-V_charge_on_them_e": 0.14, "ωB97M-V_chemical_potential_less_that_with_no_outer_waters_kJ_per_mol": -3.9}]}, {"species": "[Ti(C₄H₃O₆)(OH)₃(H₂O)]²⁻", "spin": "singlet", "coordination_number": 6, "shape": "distorted octahedral", "opposite_each_other": ["H₂O and OH", "OH and alcohol O of C₄H₃O₆", "OH and carboxyl O of C₄H₃O₆"], "bonds_to_the_centre": [{"donor": "alcohol O of C₄H₃O₆", "B3LYP-D4_lengths_Å": [1.905], "ωB97M-V_bond_orders": [0.76]}, {"donor": "carboxyl O of C₄H₃O₆", "B3LYP-D4_lengths_Å": [2.114], "ωB97M-V_bond_orders": [0.38]}, {"donor": "OH", "B3LYP-D4_lengths_Å": [1.872, 1.872, 1.893], "ωB97M-V_bond_orders": [0.88, 0.86, 0.81]}, {"donor": "H₂O", "B3LYP-D4_lengths_Å": [2.335], "ωB97M-V_bond_orders": [0.2]}], "ωB97M-V_charges_e": {"Ti": 1.45, "C₄H₃O₆": -2.15, "H₂O": 0.05, "OH, on average": -0.45}, "the_ligands'_movable_protons_are_on": {"alcohol O": 1}, "most_positive_proton": {"on": "O", "ωB97M-V_charge_e": 0.415, "B3LYP-D4_bond_length_Å": 0.969}, "ωB97M-V_levels_eV": {"highest filled": -9.502, "lowest empty": 0.771}, "ωB97M-V_dipole_D": 10.42, "ωB97M-V_SMD_solvation_energy_kJ_per_mol": -803.8, "CCSD_T1_diagnostic": 0.0211, "B3LYP-D4_zero_point_energy_kJ_per_mol": 377.7, "symmetry_number": 1, "searched": {"relaxations by the learned potential": 528, "constitutions ranked by DFT": 64, "forms that DFT began to relax": 18}, "other_forms": [{"form": "[Ti(C₄H₃O₆)(OH)₃]²⁻", "spin": "singlet", "shape": "octahedral", "donors": {"carboxyl O of C₄H₃O₆": 2, "alcohol O of C₄H₃O₆": 1, "OH": 3}, "the_ligands'_movable_protons_are_on": {"alcohol O": 1}, "free_energy_above_it_with_no_outer_waters_kJ_per_mol": {"ωB97M-V": -15.5, "PBE0-D3(BJ)": -12.9, "r²SCAN-D4": -10.8, "LC-ωPBE-D3(BJ)": -17.4}}], "B3LYP-D4_harmonic_wavenumbers_cm⁻¹": "46 61 69 94 111 131 145 165 186 189 203 217 225 235 248 263 270 287 303 309 336 380 399 490 501 516 532 548 558 597 601 623 632 635 650 708 743 806 845 862 914 922 1001 1086 1149 1220 1260 1310 1342 1363 1378 1424 1616 1636 1654 3020 3054 3335 3504 3795 3813 3818 3821", "B3LYP-D4_atoms_Å": "Ti 0.000 0.000 0.000; O -1.908 3.629 -0.634; C -1.513 2.507 -0.288; O -0.484 1.906 -0.775; C -2.232 1.697 0.805; O -1.537 0.506 1.006; C -3.706 1.455 0.448; O -3.826 0.713 -0.764; C -4.448 0.702 1.578; O -4.453 1.219 2.720; O -5.008 -0.376 1.234; H -2.225 2.322 1.719; H -4.192 2.439 0.329; O -1.564 -0.520 -1.654; O 1.213 0.524 1.326; O 1.244 -0.006 -1.427; O -0.029 -1.834 0.378; H -4.408 -0.038 -0.511; H -1.730 -1.464 -1.794; H -2.432 -0.133 -1.375; H 2.151 0.509 1.081; H 1.262 0.740 -2.044; H -0.687 -2.447 0.020", "forms_compared_with_outer_waters": {"about": "Each is from its own search, and as DFT left it. Their free energies are by ωB97M-V and the learned potential's vibrations, and are unsure by about 10 kJ/mol. ", "forms": [{"form": "[Ti(C₄H₃O₆)(OH)₃(H₂O)]²⁻", "spin": "singlet", "shape": "octahedral", "donors": {"carboxyl O of C₄H₃O₆": 1, "alcohol O of C₄H₃O₆": 1, "H₂O": 1, "OH": 3}, "the_ligands'_movable_protons_are_on": {"alcohol O": 1}, "free_energy_kJ_per_mol": 0}, {"form": "[Ti(C₄H₃O₆)(OH)₃]²⁻", "spin": "singlet", "shape": "octahedral", "donors": {"carboxyl O of C₄H₃O₆": 2, "alcohol O of C₄H₃O₆": 1, "OH": 3}, "the_ligands'_movable_protons_are_on": {"alcohol O": 1}, "free_energy_kJ_per_mol": 6}]}, "its_clusters_with_outer_waters": [{"hydrogen_bonds_given_to_the_outer_waters": 4, "hydrogen_bonds_taken_from_them": 10, "ωB97M-V_charge_on_them_e": -0.47, "B3LYP-D4_bonds_to_the_centre_Å": {"alcohol O of C₄H₃O₆": [1.926], "carboxyl O of C₄H₃O₆": [2.105], "OH": [1.861, 1.881, 1.885], "H₂O": [2.325]}, "ωB97M-V_chemical_potential_less_that_with_no_outer_waters_kJ_per_mol": -27.9}], "the_first_cluster's_B3LYP-D4_atoms_Å": "Ti 0.000 0.000 0.000; O -1.978 3.558 -0.784; C -1.571 2.462 -0.389; O -0.556 1.832 -0.875; C -2.251 1.712 0.770; O -1.544 0.537 1.019; C -3.732 1.447 0.447; O -3.858 0.587 -0.679; C -4.474 0.858 1.657; O -4.483 1.533 2.719; O -5.034 -0.261 1.489; H -2.225 2.387 1.644; H -4.202 2.421 0.225; O -1.598 -0.712 -1.530; O 1.197 0.680 1.282; O 1.250 -0.092 -1.407; O 0.043 -1.790 0.506; H -4.426 -0.151 -0.378; H -1.800 -1.666 -1.374; H -2.437 -0.245 -1.289; H 2.138 0.577 1.058; H 1.273 0.565 -2.127; H -0.581 -2.464 0.164; O 3.597 -0.818 -0.003; H 2.849 -0.608 -0.605; H 3.204 -1.408 0.676; O -3.492 -2.633 1.598; H -4.082 -1.875 1.408; H -2.832 -2.234 2.213; O -3.810 -0.111 4.838; H -4.515 -0.774 4.671; H -4.045 0.591 4.188; O 2.240 -2.467 1.931; H 1.428 -2.339 1.377; H 2.029 -1.930 2.718; O -2.060 -3.216 -0.584; H -2.215 -4.111 -0.918; H -2.664 -3.081 0.199; O 0.570 1.990 -3.394; H 0.127 2.158 -2.534; H 0.011 1.289 -3.798; O -1.792 -1.097 3.188; H -1.766 -0.440 2.448; H -2.456 -0.745 3.828; O -5.940 -1.606 3.734; H -5.676 -1.116 2.916; H -5.712 -2.529 3.546; O 1.140 1.231 5.811; H 1.787 0.830 6.410; H 1.057 0.586 5.064; O 0.891 -0.525 3.722; H -0.050 -0.812 3.660; H 1.024 -0.024 2.879; O -1.103 -0.123 -4.189; H -0.605 -0.864 -4.567; H -1.283 -0.390 -3.256; O -3.895 4.210 2.867; H -4.091 3.244 2.796; H -4.483 4.528 3.567"}], "run_times": ["a search by a learned potential (OrbMol-v2, with a cheap continuum), with single points by B3LYP-D4 in C-PCM water in PySCF, 2 runs (3 to 13 atoms): 18 to 83 s each on 8 vCPUs (AMD EPYC).", "relaxation of the likeliest forms by B3LYP-D4 in C-PCM water, in PySCF, 6 runs (13 to 23 atoms): 86 to 916 s each on 8 vCPUs (AMD EPYC).", "a search by a learned potential (OrbMol-v2, with a cheap continuum), with single points and forces by B3LYP-D4 in C-PCM water in PySCF (16 atoms): 226 s on 8 vCPUs (AMD EPYC).", "a search by a learned potential (OrbMol-v2, with a cheap continuum and a closed-shell stand-in for the centre), with single points by B3LYP-D4 in C-PCM water in PySCF (13 atoms): 100 s on 8 vCPUs (Intel Xeon).", "a search by a learned potential (OrbMol-v2, with a cheap continuum and a closed-shell stand-in for the centre), with single points and forces by B3LYP-D4 in C-PCM water in PySCF (16 atoms): 218 s on 8 vCPUs (AMD EPYC).", "relaxation of the likeliest forms by B3LYP-D4 in C-PCM water, in PySCF (3 atoms): 17 s on 4 vCPUs (AMD EPYC).", "vibrations by B3LYP-D4 in C-PCM water, in PySCF, 3 runs (3 to 10 atoms): 5 to 198 s each on 4 vCPUs (AMD EPYC).", "def2-TZVPD single points in PySCF, in four functionals in SMD water, and in ωB97M-V also in C-PCM and a vacuum, 12 runs (3 to 20 atoms): 11 to 1,196 s each on 4 vCPUs (AMD EPYC).", "vibrations by B3LYP-D4 in C-PCM water, in PySCF, 4 runs (13 to 23 atoms): 153 to 822 s each on 16 vCPUs (AMD EPYC).", "a search for forms with more bound waters by a learned potential (OrbMol-v2, with a cheap continuum), with single points by B3LYP-D4 in C-PCM water in PySCF, 2 runs (16 to 26 atoms): 36 to 92 s each on 8 vCPUs (AMD EPYC).", "a search of outer waters by a learned potential (OrbMol-v2, with a cheap continuum), 9 runs (46 to 59 atoms): 627 to 1,247 s each on 32 vCPUs (AMD EPYC, Intel Xeon).", "relaxation with outer waters by B3LYP-D4 in C-PCM water, in PySCF, 13 runs (46 to 56 atoms): 500 to 1,613 s each on 16 vCPUs (AMD EPYC, Intel Xeon).", "a search of outer waters by a learned potential (OrbMol-v2, with a cheap continuum), with a closed-shell stand-in for the centre, 6 runs (46 to 59 atoms): 797 to 2,053 s each on 32 vCPUs (AMD EPYC, Intel Xeon).", "def2-TZVPD single points in PySCF, in three functionals in SMD water, 7 runs (46 to 52 atoms): 683 to 1,039 s each on 16 vCPUs (AMD EPYC, Intel Xeon).", "vibrations with outer waters by B3LYP-D4 in C-PCM water, in PySCF, 13 runs (46 to 59 atoms): 971 to 6,924 s each on 32 vCPUs (AMD EPYC, Intel Xeon).", "a search by a learned potential (OrbMol-v2, with a cheap continuum), with single points by B3LYP-D4 in C-PCM water in PySCF (16 atoms): 230 s on 16 vCPUs (AMD EPYC).", "a search by a learned potential (OrbMol-v2, with a cheap continuum), with single points and forces by B3LYP-D4 in C-PCM water in PySCF (29 atoms): 908 s on 16 vCPUs (AMD EPYC).", "a search by a learned potential (OrbMol-v2, with a cheap continuum and a closed-shell stand-in for the centre), with single points and forces by B3LYP-D4 in C-PCM water in PySCF (29 atoms): 1,251 s on 16 vCPUs (AMD EPYC).", "relaxation of the likeliest forms by B3LYP-D4 in C-PCM water, in PySCF (26 atoms): 792 s on 16 vCPUs (AMD EPYC).", "def2-TZVPD single points in PySCF, in four functionals in SMD water, and in ωB97M-V also in C-PCM and a vacuum, 2 runs (23 atoms): 590 to 717 s each on 8 vCPUs (AMD EPYC).", "def2-TZVPD single points in PySCF, in three functionals in SMD water, 2 runs (56 to 59 atoms): 1,117 to 1,451 s each on 32 vCPUs (AMD EPYC, Intel Xeon).", "relaxation with outer waters by B3LYP-D4 in C-PCM water, in PySCF, 2 runs (59 atoms): 1,080 to 1,124 s each on 32 vCPUs (AMD EPYC)."]}